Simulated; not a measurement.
{"formula": "MgCo3C", "space_group": "Pm-3m", "property": "magnetic ground state among collinear orders", "method": {"name": "r²SCAN", "program": "dft", "known_error": "On metals of V to Ni other than oxides and halides in our tests, it told rightly whether a magnet has a net moment or is an antiferromagnet in 82 of 96, made strong magnets' net moments 14% too large on average, and gave moments to 13 of 22 that have no magnetic order."}, "notes": ["The moments are spins alone, and a site's is that within a sphere whose radius is about 0.4 of its atom's shortest bond.", "r²SCAN puts the magnetic metals Cr, Fe and Co too low in energy beside many of their compounds, so one that has been made can seem unstable, most of all where that element is among its competing phases.", "r²SCAN can give a metal moments that are too large, or that the real one lacks, and can choose the wrong order."], "caution": "Some of these results are doubtful; see the notes after them.", "values": {"magnetic_order": "antiferromagnetic", "kind_of_order_is_decided_in_this_method": true, "net_moment_μB_per_formula_unit": 0.0, "site_moments_μB": {"Co": [1.23, -1.23, 0.0]}, "list_of_orders": [{"order": "the ground state's order (spins opposed in none of the Co–Co pairs at 2.66 Å and half of the other Co–Co pairs at 3.76 Å)", "energy_meV_per_magnetic_atom": -43}, {"order": "parallel spins with other moments on Co", "energy_meV_per_magnetic_atom": -8.1}, {"order": "spins opposed in half of the Co–Co pairs at 2.66 Å and 2/3 of the other Co–Co pairs at 3.76 Å", "energy_meV_per_magnetic_atom": -3.0}, {"order": "parallel spins", "energy_meV_per_magnetic_atom": 0}]}, "structure": {"cell": {"a": 3.767}, "sites": [["Mg", "1a", 0, 0, 0], ["Co", "3c", 0, 0.5, 0.5], ["C", "1b", 0.5, 0.5, 0.5]], "relaxed_in": "r²SCAN", "starting_structure": "a calculated one from the Materials Project"}, "ground_state": {"method": "r²SCAN", "program": "dft", "energy_above_hull_meV_per_atom": 53}, "notes_on_the_results": {"notes": ["By their coarse meshes of k-points, the list's energies can be several meV off.", "Spins are parallel out to 2.66 Å, and opposed in 1/3 of the Co–Co pairs at 3.77 Å and in all at 4.61 Å. The spins form alternating (100) layers, 3.8 Å apart.", "This is the lowest state found from seven collinear starts. The list's distances and energies, per magnetic atom, are from rougher runs with fewer k-points, on the structure relaxed from parallel spins. With the two compared states relaxed and with the full k-points, this state lies 34 meV per magnetic atom below parallel spins. The list leaves out further states, from +21 up. The atoms that count as magnetic here are 2/3 of the Co.", "In its magnetic order, a distortion strains the crystal by up to 1.4%, which is averaged out in the structure that is given."]}}